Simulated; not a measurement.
{"formula": "Ba4SrMg5", "space_group": "P4/mmm", "property": "optical response and colour of a metal", "method": {"name": "r²SCAN", "program": "dft", "known_error": "In our tests on 21 metals, its reflectance near 633 nm missed the measured one by 4 percentage points in the median, but by 19 to 28 in copper, TiN and AuAl₂, and in an earlier test by 38 in VN."}, "notes": ["The spectrum is that of independent particles, without local fields or spin–orbit coupling. The free electrons' damping isn't calculated, but taken as 0.1 eV. The transitions between bands are smeared by 0.1 eV, and their lifetimes, which would smooth peaks and dips, are left out.", "A reflectance is a flat surface's at normal incidence, and the colour is that of its mirror reflection in daylight. They and ε are means over polarisations. The film is free-standing and has that mean ε, and the sunlight is AM1.5G. The sphere is far smaller than the wavelength, and a value for a range is a mean over photon energy. The dip is the lowest clear local minimum from 390 to 750 nm, and its place is only rough.", "The lowest plasmon is taken as the first energy at which ε₁ rises through zero with an ε₂ under 2, or under 5 if that zero is sharp. The strongest peak of energy loss can lie far higher. Over 8 eV ε₁ often grazes zero, so the plasmon can be many eV wide, and another zero could have counted. Its energy hasn't been tested against measurement."], "structure": {"cell": {"a": 4.34, "c": 21.747}, "sites": [["Ba", "2g", 0, 0, 0.194], ["Ba", "2g", 0, 0, 0.3982], ["Sr", "1a", 0, 0, 0], ["Mg", "1d", 0.5, 0.5, 0.5], ["Mg", "2h", 0.5, 0.5, 0.0896], ["Mg", "2h", 0.5, 0.5, 0.2962]], "relaxed_in": "r²SCAN", "starting_structure": "a calculated one from the Alexandria database"}, "values": {"unscreened_plasma_energy_of_free_electrons_eV": 3.57, "least_unscreened_plasma_energy_over_polarisations_eV": 3.18, "polarisation_of_plasmon_and_onset": "across c", "lowest_plasmon_eV": 8.56, "interband_onset_eV": null, "reflectance_percent": {"450 nm": 52, "550 nm": 56, "633 nm": 49, "650 nm": 48}, "permittivity_at_633_nm": {"ε1": -1.8, "ε2": 13}, "dip_in_reflectance": {"wavelength_nm": 720, "reflectance_percent": 47}, "interband_ε2": {"0.5 eV": 53, "0.75 eV": 36, "1 eV": 15, "1.25 eV": 9.3, "1.5 eV": 9.2, "2 eV": 13, "3 eV": 6.9, "5 eV": 2.0}, "plasmonic_quality_−ε1/ε2_at_633_nm": 0.14, "colour_CIELAB": {"L*": 79, "a*": -6, "b*": 2, "C*": 6}, "sunlight_absorbed_by_an_opaque_piece_percent": 40, "daylight_through_a_10_nm_film_percent": 35, "width_of_hyperbolic_range_eV": 0.0, "absorption_of_a_small_sphere_in_water_um2_per_um3": {"400 to 700 nm": 29, "700 to 1350 nm": 11}, "mean_interband_ε2_from_800_to_2500_nm": 22}, "ground_state": {"method": "r²SCAN", "program": "dft", "energy_above_hull_meV_per_atom": 31, "magnetic_order": "none"}, "notes_on_the_results": {"notes": ["The free electrons' plasma energy is 3.57 eV (3.8 across c and 3.2 along c). The plasmon is given for light polarised across c, where the crystal conducts best. With the transitions between bands, the lowest plasmon lies at 8.56 eV, where that polarisation's ε₁ rises through zero and ε₂, with the free electrons' part, is 0.32. By axis, the lowest plasmons are: none under 8 eV across c and 7.47 eV along c.", "Up to 8 eV, the mean ε₂ of the transitions between bands has a local peak of 13 at 2.0 eV. For light polarised across c, the ε₂ of the transitions between bands is already over 1 at 0.3 eV, the lowest energy that is looked at, so no onset is given. A clear window, in which it stays under 1 just above the plasmon, is looked for only where the plasmon lies under 5 eV.", "The absorption of a small sphere of it in water has no strong, clear peak between 0.5 and 5 eV, but rises to 166 μm² per μm³ by 5 eV. The sphere's plasmon needs ε₁ near −3.5 and a small ε₂.", "From 7.47 eV to 7.92 eV, ε₁ is negative for one polarisation and positive for another. But to count as hyperbolic it has to be larger in size than ε₂ in both, and no such range is 0.05 eV wide. Within that stretch it comes nearest at 7.50 eV, where ε is −0.04 + 0.52i across c and 0.03 + 0.50i along c."]}, "run_times": {"this_property": ["r²SCAN single point with independent-particle optics (10 atoms, 144 k-points, 36-point k-mesh for the optics, 185 bands, k·p interpolation between the k-points): 1.7 min on 4 vCPUs (AMD EPYC)."]}}